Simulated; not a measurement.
{"formula": "AlSiP", "space_group": "R3m", "property": "band gap's change with temperature", "method": {"name": "the non-adiabatic theory of Allen, Heine and Cardona, with r²SCAN's electrons and harmonic phonons from displaced atoms in a supercell, and a learned potential's thermal expansion", "program": "VASP 6.6.1, with our DFT code for the Born charges, the electronic permittivity and the expansion's effect on the gap; UPET 0.3.1 for the learned potentials; phonopy 4.13.0 to test the phonons; and our own scripts for the force constants, the longest polar waves, Fröhlich's estimate and the expansion", "known_error": "In our tests on tetrahedral group IV, III–V and II–VI semiconductors, 12 slopes near 300 K were typically 12% off measurement, mostly too gentle, and 15 zero-point shifts 40% off (most against the values in Miglio et al., arXiv:2011.12765), mostly too large in size, but other crystals may err far more: in LiH the method missed nearly all of the gap's measured fall from 0 to 300 K."}, "notes": ["Each shift, and each change of the cell, is from the static crystal, whose atoms are at rest. A band edge's shift is positive upward in energy. The edges' wave vectors are the ground state's, and a real or warm crystal may order its valleys otherwise. Excitons, spin–orbit coupling and the phonons' anharmonicity are left out.", "The thermal expansion is by the quasi-harmonic approximation to first order, in the learned potential PET-OMAD, on a structure that the potential relaxed and DFT didn't. Its strains are put on the cell that is given, and DFT gives their effect on the gap.", "Such potentials' expansions are typically 10 to 20% off measurement, and sometimes far more, and they often err on which axis expands more.", "The phonons were calculated in one supercell, of 96 atoms and with one wave vector for its electrons, and interpolated to a mesh of 20×20×20, with a correction for longer polar waves.", "The interpolation has the atoms' dipoles but not their quadrupoles, which overstates the piezoelectric coupling to sound, and can steepen the gap's fall by a few hundredths of a meV/K.", "Fröhlich's binding, αħω, is what the field of the polar phonons alone would give a carrier at its band edge, and is only for comparison. Its mass is the square of the mean of √m over directions and over the edge's bands, a polar phonon's energy from the edge.", "A band edge's k is in the reciprocal vectors of the cell that is given.", "The gap at 300 K is the ground state's gap plus the shift, so it has that gap's error.", "The remaining notes are on the crystal's structure and ground state.", "The gap in r²SCAN is typically 20 to 30% too narrow, by our tests."], "values": {"slope_at_300_K_meV_per_K": -0.31, "zero_point_shift_meV": -87, "shift_at_300_K_meV": -143, "change_from_0_to_300_K_meV": -56, "band_gap_at_300_K_in_r²SCAN_eV": 1.24, "by_vibrations_at_a_fixed_lattice": {"slope_at_300_K_meV_per_K": -0.31, "zero_point_shift_meV": -92, "shift_at_300_K_meV": -149}, "by_thermal_expansion": {"slope_at_300_K_meV_per_K": 0.01, "zero_point_shift_meV": 5, "shift_at_300_K_meV": 6}, "valence_edge_at_a_fixed_lattice": {"at": "Γ", "slope_at_300_K_meV_per_K": 0.17, "zero_point_shift_meV": 50, "shift_at_300_K_meV": 82}, "conduction_edge_at_a_fixed_lattice": {"at": "the zone-boundary point k = (0, 0.5, 1)", "slope_at_300_K_meV_per_K": -0.14, "zero_point_shift_meV": -41, "shift_at_300_K_meV": -67}, "frohlich_coupling": {"hole": 0.17, "electron": 0.18}, "frohlich_binding_meV": {"hole": 10, "electron": 10}, "frohlich_mass_m_e": {"hole": 0.52, "electron": 0.56}, "mean_electronic_permittivity": 9.0, "mean_static_permittivity": 10.5, "mean_polar_phonon_meV": 58, "mean_phonon_meV": 39, "rms_displacement_along_one_axis_pm": {"Al": {"0 K": 5.1, "300 K": 8.4}, "Si": {"0 K": 4.9, "300 K": 7.9}, "P": {"0 K": 4.8, "300 K": 8.0}}, "volume_change_in_a_learned_potential_percent": {"0 K": 0.53, "300 K": 0.6}, "axes_change_at_300_K_in_a_learned_potential_percent": {"a": 0.23, "c": 0.15}}, "structure": {"cell": {"a": 3.856, "c": 28.693}, "sites": [["Al", "3a", 0, 0, 0], ["Al", "3a", 0, 0, 0.4445], ["Si", "3a", 0, 0, 0.2194], ["Si", "3a", 0, 0, 0.9133], ["P", "3a", 0, 0, 0.1397], ["P", "3a", 0, 0, 0.3623]], "relaxed_in": "r²SCAN", "starting_structure": "a calculated one from the Alexandria database"}, "ground_state": {"method": "r²SCAN", "program": "our DFT code", "energy_above_hull_meV_per_atom": 61, "band_gap_eV": 1.38, "magnetic_order": "none"}, "notes_on_the_results": {"notes": ["A second learned potential, PET-MAD, gives its own expansion, likewise of a structure that it relaxed, which moves the gap by +6 meV at 0 K and +7 meV at 300 K, with a slope of +0.013 meV/K.", "Halving that mesh moves the shifts at 0 and 300 K by 9 and 8 meV, and the slope by 0.01 meV/K.", "In VASP's runs for the vibrations, the gap between the wave vectors of the ground state's edges is 1.39 eV before any shift."]}, "run_times": {"this_property": ["Our DFT code, r²SCAN single point, 8 runs (6 atoms): from 5 s (121 k-points) to 7 s (432 k-points) on 4 vCPUs (AMD EPYC), summing to 50 s.", "Our DFT code, r²SCAN DFPT permittivity and Born charges with their ground state (6 atoms, 121 k-points, further k-points of its own for the field's response): 41 s on 4 vCPUs (AMD EPYC).", "The learned potential PET-OMAD, relaxation, and quasi-harmonic phonons in supercells (6-atom unit cell): 67 s on 4 vCPUs (AMD EPYC).", "Our DFT code, r²SCAN single point with band energies, 7 runs (6 atoms, 100 k-points, bands at 40 k-points): 5 to 6 s each on 4 vCPUs (AMD EPYC), summing to 40 s.", "The learned potential PET-MAD, relaxation, and quasi-harmonic phonons in supercells (6-atom unit cell): 1.8 min on 4 vCPUs (AMD EPYC)."]}}